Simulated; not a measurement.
{"formula": "CePtCd", "space_group": "P-62m", "property": "a calculation that gave no result", "of": {"calculation": "a slab", "settings": {"faces": 3, "most_electrons": 2100, "hybrid_electrons": 1200, "states": true, "thickness": 12, "hybrid": false}, "face": "(2 0 -2 1)"}, "method": {"name": "a slab, for the crystal as relaxed in r²SCAN", "program": "dft"}, "notes": ["The remaining notes are on the crystal's structure and ground state.", "r²SCAN leaves the 4f electron of trivalent Ce at the Fermi level, which can make an insulator a metal. A partly filled 4f shell has several states in r²SCAN, and a calculation can end in one that is up to 0.1 eV per atom above the lowest.", "r²SCAN can give a metal moments that are too large, or that the real one lacks, and can choose the wrong order."], "caution": "Some of these results are doubtful; see the notes after them.", "structure": {"cell": {"a": 7.679, "c": 4.069}, "sites": [["Ce", "3f", 0.4088, 0, 0], ["Pt", "1a", 0, 0, 0], ["Pt", "2d", "1/3", "2/3", 0.5], ["Cd", "3g", 0.7518, 0, 0.5]], "relaxed_in": "r²SCAN", "starting_structure": "a calculated one from the Materials Project"}, "ground_state": {"method": "r²SCAN", "program": "dft", "energy_above_hull_meV_per_atom": 0, "magnetic_order": "ferromagnetic", "kind_of_order_is_decided_in_this_method": false}, "notes_on_the_results": {"notes": ["Those differ slightly, which adds to the error of any difference between the runs, and can by itself fail a check.", "The slab of (2 0 -2 1) gave no values. A run needed more time or memory than it was given.", "The remaining notes are on the crystal's structure and ground state.", "The magnetic order is undecided, since the lowest states are too close to rank with confidence."]}, "run_times": {"this_calculation": ["The learned potential PET-OMat, first guess at the structure, which DFT may not use (18 atoms): 11 s on 4 vCPUs (Intel Xeon).", "The learned potential PET-OMat, screening and relaxations of candidate slabs, 3 runs (at most 96 atoms): from 45 s (1 face) to 3.0 min (9 faces) on 16 vCPUs (AMD EPYC), summing to 4.8 min.", "r²SCAN relaxation in a fixed cell (72 atoms, 12 k-points, spin-polarised, cell with vacuum, 7 steps): 43 min on 32 vCPUs (Intel Xeon).", "r²SCAN relaxation in a fixed cell, 2 runs (spin-polarised, cell with vacuum): 41 min (54 atoms, 15 k-points, 7 steps) and 81 min (36 atoms, 25 k-points, 26 steps) on 16 vCPUs (Intel Xeon).", "r²SCAN single point, unfinished (72 atoms, 20 k-points, spin-polarised, cell with vacuum): 5.0 h on 32 vCPUs (Intel Xeon).", "r²SCAN relaxation in a fixed cell, with its SCF unconverged (18 atoms, 45 k-points, spin-polarised, cell with vacuum): 14 min on 16 vCPUs (Intel Xeon).", "r²SCAN relaxation in a fixed cell (18 atoms, 45 k-points, spin-polarised, cell with vacuum, 5 steps): 53 min on 32 vCPUs (Intel Xeon).", "r²SCAN single point, with its SCF unconverged, 3 runs (18 atoms, spin-polarised): from 40 min (112 k-points, cell with vacuum) to 2.5 h (640 k-points) on 16 vCPUs (Intel Xeon), summing to 5.4 h.", "r²SCAN single point, with its SCF unconverged, 2 runs (36 atoms, 280 k-points, spin-polarised): 2.4 h each on 32 vCPUs (Intel Xeon).", "r²SCAN single point, 3 runs (18 atoms, spin-polarised): from 1.7 h (112 k-points, cell with vacuum) to 3.9 h (640 k-points) on 32 vCPUs (Intel Xeon), summing to 7.5 h.", "r²SCAN single point (36 atoms, 56 k-points, spin-polarised, cell with vacuum): 37 min on 16 vCPUs (Intel Xeon).", "r²SCAN single point (54 atoms, 40 k-points, spin-polarised, cell with vacuum): 37 min on 32 vCPUs (Intel Xeon).", "r²SCAN single point, out of memory (36 atoms, 280 k-points, spin-polarised): 2 s on 32 vCPUs (Intel Xeon).", "Together these used 756 vCPU-hours."]}}